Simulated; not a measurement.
{"formula": "MoB2", "space_group": "P6/mmm", "property": "orbital make-up of the electronic states", "method": {"name": "r²SCAN, with Löwdin's projections of the states", "program": "our DFT code", "known_error": "In our tests on 61 crystals, our DFT code and VASP agreed within 0.05 eV on a centre and 1 point on a share nine times in ten, but another choice of orbitals often changes a share by 10 to 60% of itself, and typically moves a centre by 0.1 eV, or by 0.3 for an early metal's d and 0.7 for a metal's p."}, "notes": ["Our DFT code projects the states on free atoms' orbitals, made orthogonal by Löwdin's method, and our own script averages over energy, so counts and shares are approximate.", "A shell's centre is the mean energy of the middle 80% of its filled states, over all its element's atoms, and its marks are the means around their 10% and 90% points. Its count includes its share of the bonds, so a formally empty shell has one too.", "Energies are from the Fermi level, and states are counted down to −17 eV. A shell may have gaps between its marks, so its centre is a mean and needn't be a level. Weight in a distant band can pull a mark far out, and the centre too.", "Densities of states are of both spins, and are converged to about 5%, except beside narrow peaks and in dips. Those at the Fermi level are averaged over about 0.1 eV, so beside a steep edge they take in its tail.", "The rest of the states lies in shells that aren't named, such as most elements' outer s, or in no orbital, as between the atoms. Most metals' empty p shells aren't projected on, so their neighbours' counts and shares take in part of that weight.", "The remaining notes are on the crystal's structure and ground state.", "A real form can lie above another if it is made at high pressure or temperature. DFT can also misrank two forms, as r²SCAN puts rutile above anatase, and hcp Co above bcc."], "values": {"filled_shells": {"Mo 4d": {"electrons_per_atom": 5.1, "centre_eV": -4.16, "lower_mark_eV": -9.3, "upper_mark_eV": -0.5}, "B 2p": {"electrons_per_atom": 2.5, "centre_eV": -6.6, "lower_mark_eV": -11.3, "upper_mark_eV": -3.1}}, "states_at_the_fermi_level_per_eV_per_atom": 0.49, "mean_states_per_eV_per_atom_in_ranges_from_the_fermi_level": {"−1.5 to 0 eV": 0.35, "−0.3 to 0 eV": 0.44, "0 to 0.3 eV": 0.51, "0 to 1.5 eV": 0.51}, "shares_at_the_fermi_level_percent": {"Mo 4d": 75, "B 2p": 20, "the rest": 5}, "states_at_the_fermi_level_per_eV_per_atom_of_its_element": {"Mo 4d": 1.09, "B 2p": 0.15}}, "structure": {"cell": {"a": 3.017, "c": 3.324}, "sites": [["Mo", "1a", 0, 0, 0], ["B", "2d", "1/3", "2/3", 0.5]], "relaxed_in": "r²SCAN", "starting_structure": "a calculated one from the Materials Project"}, "ground_state": {"method": "r²SCAN", "program": "our DFT code", "energy_above_hull_meV_per_atom": 178, "magnetic_order": "none"}, "notes_on_the_results": {"notes": ["Within 1.5 eV of the Fermi level the density of states, per eV and atom and averaged over about 0.1 eV, is highest (0.74) at the upper end of that range. Within 1.5 eV of the Fermi level it is lowest (0.22) at the lower end of that range.", "The remaining notes are on the crystal's structure and ground state.", "The crystal lies 178 meV per atom above another structure of this formula, one from the Materials Project in space group R-3m."]}, "run_times": {"this_property": ["Our DFT code, r²SCAN single point with density of states (3 atoms, 2,156 k-points, 12,500-point k-mesh for the density of states): 10 s on 4 vCPUs (AMD EPYC)."]}}